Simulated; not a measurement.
{"formula": "C9H11Cu2N15", "space_group": "P-1", "property": "band gap and magnetic moments under pressure", "method": {"name": "r²SCAN+rVV10, from cells of slightly less and more volume with the shape and atoms relaxed, at 0 K", "program": "dft", "known_error": "In our tests of r²SCAN on nine mostly stiff crystals without moments, the gap's dE/d ln V was on average 1.0 eV from the measured one and its dE/dP 7 meV per GPa, though a soft crystal's error per GPa can be many times that, and those tests say nothing of a magnet's slopes."}, "notes": ["Its molecules, chains or layers are only weakly bound to one another, so the modulus, and any slope per GPa, is rough.", "The remaining notes are on the crystal's structure and ground state.", "r²SCAN makes azides too stable beside N₂. So an azide can seem stable though the real one would release energy by giving off N₂.", "Without a U, the gap in r²SCAN+rVV10 of a compound with moments on an open d shell can be several times too narrow.", "r²SCAN+rVV10 can choose the wrong magnetic order, or give one to a crystal that really has none."], "caution": "Some of these results are doubtful; see the notes after them.", "structure": {"cell": {"a": 7.548, "b": 8.491, "c": 12.72, "alpha": 84.84, "beta": 80.42, "gamma": 72.65}, "sites": [["Cu", "2i", 0.1604, 0.042, 0.4139], ["Cu", "2i", 0.3103, 0.5445, 0.0826], ["C", "2i", 0.0152, 0.1917, 0.9861], ["C", "2i", 0.1062, 0.3815, 0.8858], ["C", "2i", 0.1801, 0.387, 0.3939], ["C", "2i", 0.2069, 0.1426, 0.9711], ["C", "2i", 0.2119, 0.2887, 0.2384], ["C", "2i", 0.2246, 0.4996, 0.3179], ["C", "2i", 0.2771, 0.2248, 0.6506], ["C", "2i", 0.4451, 0.9644, 0.6462], ["C", "2i", 0.4617, 0.2161, 0.6192], ["N", "2i", 0.0461, 0.659, 0.0676], ["N", "2i", 0.1077, 0.8614, 0.5191], ["N", "2i", 0.1103, 0.9404, 0.2625], ["N", "2i", 0.1721, 0.2543, 0.3429], ["N", "2i", 0.2034, 0.7262, 0.5449], ["N", "2i", 0.2297, 0.8606, 0.2017], ["N", "2i", 0.2444, 0.4363, 0.2195], ["N", "2i", 0.2609, 0.2648, 0.9083], ["N", "2i", 0.2704, 0.0651, 0.6676], ["N", "2i", 0.2567, 0.7275, 0.7889], ["N", "2i", 0.2915, 0.5978, 0.5698], ["N", "2i", 0.3363, 0.6591, 0.8566], ["N", "2i", 0.349, 0.7794, 0.1402], ["N", "2i", 0.4168, 0.5872, 0.929], ["N", "2i", 0.4345, 0.9476, 0.3834], ["H", "2i", 0.0807, 0.8696, 0.9688], ["H", "2i", 0.107, 0.4911, 0.8361], ["H", "2i", 0.1506, 0.0315, 0.694], ["H", "2i", 0.1572, 0.3912, 0.4795], ["H", "2i", 0.1528, 0.3284, 0.6623], ["H", "2i", 0.2152, 0.2077, 0.1769], ["H", "2i", 0.2427, 0.6187, 0.3267], ["H", "2i", 0.3063, 0.0333, 0.9991], ["H", "2i", 0.3987, 0.2618, 0.8815], ["H", "2i", 0.4793, 0.8317, 0.6513], ["H", "2i", 0.4777, 0.6836, 0.4013]], "relaxed_in": "r²SCAN+rVV10", "starting_structure": "a measured one from the Crystallography Open Database"}, "values": {"gap_slope_with_pressure_meV_per_GPa": -2.3, "gap_slope_with_log_volume_eV": 0.04, "least_direct_gap_slope_with_log_volume_eV": 0.02, "log_moment_slope_with_log_volume": -0.05, "hydrostatic_bulk_modulus_GPa": 15.4}, "ground_state": {"method": "r²SCAN+rVV10", "program": "dft", "energy_above_hull_meV_per_atom": 306, "band_gap_eV": 1.35, "magnetic_order": "antiferromagnetic"}, "notes_on_the_results": {"notes": ["With 2% less and more volume (steps of 0.02 in ln V), and the shape and atoms relaxed, in the same magnetic order, the pressure changes by +0.33 and −0.29 GPa, which is a bulk modulus of 15.4 GPa. Each 1% of volume changes a by 0.31%, b by 0.50% and c by 0.44%, and the angles too.", "The r²SCAN+rVV10 gap changes by −1 meV when squeezed and by +1 meV when stretched, so dE/d ln V is 0.04 eV and dE/dP is −2.3 meV per GPa.", "The gap stays direct, so the least direct gap has nearly the same slope.", "The integral of the spin density's size, which is 0.05 μB per atom, changes by +0.18% when squeezed and by −0.01% when stretched, so d ln m/d ln V is −0.05.", "A slope of under 1 eV in the volume is within the method's error, so even its sign is unsure.", "The remaining notes are on the crystal's structure and ground state.", "Its volume ends 6% smaller than in the measured structure from which it began. The calculation leaves out thermal and zero-point expansion."]}, "run_times": {"this_property": ["r²SCAN+rVV10 relaxation in a fixed cell, 11 runs (74 atoms, 60 k-points, spin-polarised): from 3.7 min (1 step) to 10 min (9 steps) on 16 vCPUs, summing to 63 min.", "r²SCAN+rVV10 single point with band energies, 3 runs (74 atoms, 60 k-points, bands at 37 k-points, spin-polarised): 92 s to 3.2 min each on 16 vCPUs, summing to 6.7 min.", "Together these used 19 vCPU-hours."]}}